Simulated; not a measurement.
{"series": "The size of Sc on a site in metals", "what_changes": "the host", "about": "These values are gathered from the members' own records, and the series may have further members that aren't given here. A pair of members is compared in the methods that have both. The methods disagree on it if two put it in opposite orders, each by more than any stated margin, and it's otherwise too close to tell if one is within that margin. Signs are counted likewise. A percentage is null where the mean size is within the margin. Agreement between methods doesn't show that they're right.", "quantities": [{"quantity": "the relaxation volume, in Å³", "methods_and_checks": ["Plane-wave PAW DFT, from supercells' stresses, with each method on its own lattice. On about 4×4×4 k-points the main method (PBEsol, or RPBE in Fe, Co and Ni) missed 63 measured volumes of solutes and vacancies in elemental metals by just over 25% of their mean size on average, with every clear sign right, which narrowly fails a mark that was set beforehand. It was worst in iron and for both vacancies that were checked, whose contractions came out about twice the measured ones. No compound was checked. The series' departures from straight lines depend on the k-mesh, and are unsure."], "members": [{"member": "bcc Fe", "RPBE": 8.2, "PBEsol": 6.6}, {"member": "bcc Mo", "PBEsol": 2.6, "r²SCAN": 2.9}, {"member": "bcc Nb", "PBEsol": 3.4, "r²SCAN": 4.0, "RPBE": 4.3}, {"member": "bcc Ta", "PBEsol": 3.1, "r²SCAN": 3.6, "RPBE": 3.8}, {"member": "bcc W", "PBEsol": 2.1, "r²SCAN": 2.4, "RPBE": 2.6}, {"member": "fcc Ag", "note": "In this host even 6×6×6 k-points leave a solute's relaxation volume somewhat uncertain.", "PBEsol": 3.7}, {"member": "fcc Au", "PBEsol": 1.7, "r²SCAN": 1.7, "RPBE": 1.8}, {"member": "fcc Co", "RPBE": 8.4, "PBEsol": 6.9}, {"member": "fcc Cu", "PBEsol": 8.8, "r²SCAN": 9.4, "RPBE": 9.9}, {"member": "fcc Ir", "PBEsol": 2.7, "r²SCAN": 3.1}, {"member": "fcc Ni", "RPBE": 7.9, "PBEsol": 6.9}, {"member": "fcc Pt", "PBEsol": 1.8, "RPBE": 2.3}, {"member": "fcc Rh", "PBEsol": 3.9, "r²SCAN": 4.2, "RPBE": 4.5}, {"member": "hcp Co", "RPBE": 8.2, "PBEsol": 6.8}, {"member": "hcp Ru", "PBEsol": 4.5, "r²SCAN": 4.9, "RPBE": 5.3}, {"member": "hcp Ti", "PBEsol": 5.1, "r²SCAN": 5.6, "RPBE": 5.8}]}]}